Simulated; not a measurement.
{"formula": "CH4O2N2", "space_group": "P2_12_12_1", "property": "effective masses", "method": {"name": "r²SCAN+rVV10 without spin–orbit coupling or phonons, as the bare bands' conductivity masses, averaged over each edge's carriers at 300 K", "program": "The DFT code and BoltzTraP2 26.3.1"}, "notes": ["A carrier's mass is the harmonic mean over directions.", "The distance to the next band is the least at one k-point, among the states within 0.1 eV of the edge.", "Coordinates of k are in the reciprocal axes of the conventional cell.", "The remaining notes are on the crystal's structure and ground state.", "In a crystal of molecules, the gap in r²SCAN+rVV10 was typically 35 to 45% narrower than by G₀W₀ in our tests."], "caution": "Some of these results are doubtful; see the notes after them.", "values": {"electron_mass_mₑ": 2.6, "electron_masses_by_direction_mₑ": {"along a": 1.6, "along b": 3.5, "along c": 3.8}, "electron_density_of_states_mass_mₑ": 3.9, "effective_density_of_conduction_states_at_300_K_per_cm3": 1.9e+20, "conduction_bottom_at": "near k = (0.44, 0, 0)", "distance_to_the_next_conduction_band_eV": 0.0, "hole_mass_mₑ": 4.4, "hole_masses_by_direction_mₑ": {"along c": 3.1, "along a": 3.7, "along b": 12}, "hole_density_of_states_mass_mₑ": 6.5, "effective_density_of_valence_states_at_300_K_per_cm3": 4.2e+20, "valence_top_at": "near k = (0.44, 0, 0)", "distance_to_the_next_valence_band_eV": 0.0}, "structure": {"cell": {"a": 4.578, "b": 7.284, "c": 8.561}, "sites": [["C", "4a", 0.1151, 0.0161, 0.4952], ["H", "4a", 0.0609, 0.2228, 0.8531], ["H", "4a", 0.1559, 0.8491, 0.7718], ["H", "4a", 0.2133, 0.3446, 0.7037], ["H", "4a", 0.2981, 0.5128, 0.9147], ["O", "4a", 0.0431, 0.1249, 0.3869], ["O", "4a", 0.1493, 0.072, 0.0048], ["N", "4a", 0.0456, 0.3418, 0.7864], ["N", "4a", 0.0839, 0.5005, 0.882]], "relaxed_in": "r²SCAN+rVV10", "starting_structure": "a measured one from the Crystallography Open Database"}, "ground_state": {"method": "r²SCAN+rVV10", "program": "dft", "energy_above_hull_meV_per_atom": 133, "magnetic_order": "none"}, "notes_on_the_results": {"notes": ["Two bands meet at the valence top, to within 5 meV."], "on_the_method": {"known_error": "We have no test on crystals of molecules or on bands as narrow as its holes', whose masses depend strongly on the functional, and whose real carriers often hop as small polarons."}}, "run_times": {"this_property": ["r²SCAN+rVV10 single point with band energies, 6 runs (36 atoms, 32 k-points): from 7 s (bands at 45 k-points) to 25 s (bands at 219 k-points) on 16 vCPUs, summing to 1.7 min.", "r²SCAN+rVV10 single point with band energies (36 atoms, 32 k-points, bands at 2 k-points): 10 s on 4 vCPUs (AMD EPYC).", "BoltzTraP2, band interpolation and Boltzmann transport (36 atoms, 10 bands, 401 irreducible k-points): 16 s on 4 vCPUs (Intel Xeon).", "Together these used 29 vCPU-minutes."]}}